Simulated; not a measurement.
{"material": "amorphous SiO₂/largely crystalline HfO₂ with an oxide layer of Nb, at 3.6×10¹⁴ cations/cm²", "family": "thinner and thicker dipole layers between amorphous silica and largely crystalline hafnia", "design": {"dopant": "Nb", "codopant": null, "share": 50, "cations": 4}, "added_cations_1e14_per_cm2": {"Nb": 3.63}, "method": "Learned potentials made this structure. NEP89 quenched the two films, and PET-MAD relaxed them, and then, with every mass set to 25 u, melted the middle of the stack at 5000 K, held it at 3200 K for 4.5 ps, cooled it to 1400 K in 9 ps and then to 100 K, and relaxed it. r²SCAN at 500 eV (PAW, Γ point, dipole correction) then relaxed it for up to 12 steps, towards 0.12 eV/Å. Atoms tagged 0 stayed where the potentials put them, and those tagged 2 moved as one body. The undoped stacks' and crystalline oxides' values were calculated beforehand in the DFT code, with the same PAW files. A threshold shift is the vacuum step of a blank, which is the same stack with a layer of HfO₂, less this stack's. The blank's layer has as many cations as this one. What HSE06 adds to the blank is taken from a blank with eight. No cell was tested for whether bonds still join the silica to the hafnia.", "check_against_measurements": "At this dose the method failed its check. With La, Al and Y, mean shifts from the blank were 0.165 V off, where predicting no shift gives 0.166, though the three came out in the measured order. From the stack with no layer, which wasn't the check's zero, they were 0.05 V off. The measured values were interpolated or scaled from other doses, and the other elements and quantities are unchecked at this one. No measured shift was compared for Nb.", "limits": "There is no silicon channel, gate metal or fixed charge, and the layer was put at the interface by hand. The potentials have no explicit long-range electrostatics. PET-MAD's energies favour large dipoles more than r²SCAN's do, so it probably exaggerates differences between layers. The slab's free faces can set its gap. The melt's height is fixed by an assumed volume for each oxide, which the added thickness mostly repeats.", "note": "This is one small glass. Its step scatters from glass to glass by 0.6 to 1.2 V, depending on the layer, so only the mean of many is a prediction. A state's shares are as the DFT code divides it among the atoms, and another division would give other shares.", "zero_of_the_shifts": "The blank only adds HfO₂ to HfO₂, which should shift nothing, yet its vacuum step lies 0.21 ± 0.05 V from that of the stack with no layer, for an unknown cause. So the zero of these shifts is unsure by about that much, and those from the blank were mostly more negative than the measured ones.", "threshold_shift_of_all_cells_V": {"mean": -0.245, "standard_error": 0.067, "cells": 128, "mean_from_the_stack_with_no_layer": -0.032}, "r2SCAN": {"vacuum_step_hafnia_less_silica_eV": -1.743, "slab_gap_eV": 3.737, "highest_filled_state_shares": {"O": 0.95, "Si": 0.0, "Hf": 0.05, "Nb": 0.0}, "lowest_empty_state_shares": {"O": 0.33, "Si": 0.01, "Hf": 0.02, "Nb": 0.64}, "threshold_shift_V": -0.213, "largest_force_left_eV_per_angstrom": 0.12, "dopants": {"Nb": {"effective_coordination_number": 4.04, "oxygen_bond_angstrom": 1.886, "share_of_its_oxygens_on_Si": 0.38, "share_of_its_oxygens_on_Hf": 0.5}}, "Si_O_Si_bridges": 44, "oxygens_on_one_Si": 8, "O_O_bonds": 0}, "structure_from_the_learned_potentials": {"cell_angstrom": [10.5, 10.5, 28.0], "elements": "O O O O O Si O Si O O O O Si O Si O Si O Si O O O O Si O Si Si Si O Si O O O Si O Si Si O Si Si O O Si O O Si O Si O O O O O O O Si Si O O O O Si O O O O O O Si O O Si O O O O Hf O Hf Hf Hf Hf O O O O O O O Hf O O O O O O Hf O Hf Hf O O O O O O Hf O O O O Hf O Hf O O O Hf O Hf O O O O Hf O O O O O Hf Hf Hf O O Hf Hf O O Hf O Hf Hf Hf Nb O Nb O Nb O O Nb O O O O O O", "tags": "11101000101010011001111111101001000111111101001000110011101000000100001011211122222121222121112122121111212211212121222222112212221211111211211211111111111111", "positions_angstrom": [[4.15, 1.774, 10.226], [2.178, 7.799, 9.793], [5.754, 5.921, 11.321], [7.817, 4.798, 7.893], [10.484, 4.185, 11.965], [1.522, 1.25, 6.143], [5.402, 3.393, 7.636], [4.64, 0.647, 6.274], [8.366, 10.154, 11.03], [2.52, 8.545, 5.323], [4.123, 4.656, 9.659], [1.077, 5.396, 6.623], [4.604, 0.437, 9.424], [9.558, 6.74, 7.855], [8.636, 4.002, 6.737], [9.606, 0.878, 9.186], [2.641, 6.67, 12.967], [3.071, 0.876, 6.029], [10.462, 2.067, 8.496], [6.784, 8.258, 11.76], [6.744, 0.242, 12.908], [7.617, 6.818, 9.65], [3.93, 1.34, 12.933], [9.725, 5.482, 11.361], [10.299, 1.454, 11.644], [1.118, 8.065, 11.003], [6.864, 9.874, 11.519], [1.106, 8.886, 6.04], [8.887, 6.713, 15.469], [4.436, 5.568, 5.641], [0.708, 10.421, 5.58], [0.638, 2.934, 9.677], [4.964, 9.688, 5.64], [10.241, 6.297, 6.435], [1.336, 2.779, 5.537], [7.593, 7.632, 15.481], [4.422, 5.048, 11.191], [5.724, 1.689, 15.333], [3.7, 2.342, 11.672], [9.805, 0.227, 10.675], [3.065, 5.744, 11.707], [9.407, 4.934, 9.873], [2.011, 4.146, 6.169], [0.364, 9.486, 10.759], [1.316, 8.785, 7.667], [4.153, 4.334, 8.121], [2.14, 2.728, 11.755], [5.995, 3.208, 6.112], [0.04, 7.7, 5.657], [4.352, 5.691, 7.262], [1.911, 8.018, 12.419], [4.794, 9.848, 14.763], [7.597, 3.036, 6.006], [9.241, 5.176, 5.768], [3.233, 10.068, 9.355], [0.608, 2.833, 11.288], [7.118, 6.77, 11.208], [9.753, 3.099, 7.478], [8.314, 5.984, 12.032], [5.626, 4.54, 5.247], [3.855, 8.33, 7.562], [4.02, 8.399, 5.932], [4.667, 7.1, 5.196], [5.421, 1.825, 5.508], [1.115, 1.322, 7.688], [5.783, 10.271, 10.343], [2.792, 3.655, 7.523], [5.012, 0.698, 7.858], [2.661, 8.774, 8.584], [3.067, 4.83, 5.127], [4.613, 3.648, 11.984], [8.626, 5.834, 8.823], [2.452, 0.878, 15.495], [5.711, 3.035, 18.944], [2.285, 2.014, 22.871], [4.045, 0.254, 17.418], [4.136, 9.387, 18.821], [5.88, 8.213, 19.066], [7.534, 8.412, 22.444], [2.283, 5.826, 21.349], [0.534, 8.413, 22.447], [0.534, 3.161, 22.446], [7.534, 6.939, 21.056], [9.204, 8.288, 18.968], [0.533, 9.663, 20.862], [8.662, 1.122, 15.291], [0.535, 1.69, 21.057], [5.785, 7.267, 22.87], [0.535, 4.413, 20.864], [5.835, 6.672, 17.688], [9.282, 9.706, 22.818], [4.059, 5.562, 17.24], [2.254, 5.56, 19.146], [0.513, 7.842, 17.345], [9.283, 2.014, 22.87], [7.675, 8.984, 14.643], [4.035, 8.412, 22.448], [7.533, 1.689, 21.056], [5.704, 1.566, 17.517], [5.783, 5.825, 21.348], [7.506, 5.439, 17.443], [2.293, 2.974, 18.978], [5.694, 5.484, 19.279], [6.965, 10.452, 16.918], [2.284, 7.265, 22.873], [7.584, 7.976, 17.145], [5.783, 0.576, 21.346], [9.284, 7.265, 22.872], [5.854, 0.312, 19.232], [2.385, 8.301, 18.892], [4.032, 4.411, 20.865], [0.509, 9.347, 18.752], [7.533, 9.662, 20.86], [2.375, 6.938, 17.41], [4.032, 9.662, 20.863], [3.952, 2.703, 17.042], [2.281, 9.707, 22.821], [2.283, 0.576, 21.347], [0.534, 6.94, 21.057], [9.284, 0.577, 21.345], [5.784, 2.016, 22.871], [5.783, 4.457, 22.823], [2.826, 3.381, 14.671], [9.488, 5.523, 19.13], [7.534, 3.161, 22.447], [4.034, 1.689, 21.058], [10.283, 3.66, 14.552], [4.034, 6.938, 21.06], [7.532, 4.412, 20.863], [2.281, 4.456, 22.823], [7.58, 3.984, 18.774], [9.284, 5.826, 21.348], [7.508, 9.469, 18.701], [9.114, 0.357, 18.99], [0.831, 5.369, 16.91], [2.28, 1.414, 17.56], [3.99, 4.149, 18.71], [9.283, 4.455, 22.82], [2.247, 0.261, 19.249], [9.437, 1.616, 17.28], [5.784, 9.707, 22.82], [0.644, 4.157, 18.7], [9.323, 6.767, 17.514], [4.034, 3.161, 22.448], [1.199, 4.361, 15.163], [9.45, 3.019, 18.83], [3.8, 1.776, 14.77], [0.098, 6.82, 11.146], [4.309, 8.162, 15.129], [7.56, 2.502, 17.346], [2.529, 7.846, 15.561], [7.11, 0.308, 14.823], [0.52, 0.234, 17.307], [4.319, 8.047, 17.191], [4.078, 7.14, 13.554], [1.695, 5.792, 13.971], [0.691, 2.788, 16.961], [6.046, 7.048, 15.459]]}, "structure_after_r2SCAN": {"cell_angstrom": [10.5, 10.5, 28.0], "elements": "O O O O O Si O Si O O O O Si O Si O Si O Si O O O O Si O Si Si Si O Si O O O Si O Si Si O Si Si O O Si O O Si O Si O O O O O O O Si Si O O O O Si O O O O O O Si O O Si O O O O Hf O Hf Hf Hf Hf O O O O O O O Hf O O O O O O Hf O Hf Hf O O O O O O Hf O O O O Hf O Hf O O O Hf O Hf O O O O Hf O O O O O Hf Hf Hf O O Hf Hf O O Hf O Hf Hf Hf Nb O Nb O Nb O O Nb O O O O O O", "tags": "11101000101010011001111111101001000111111101001000110011101000000100001011211122222121222121112122121111212211212121222222112212221211111211211211111111111111", "positions_angstrom": [[4.176, 1.748, 10.252], [2.198, 7.797, 9.804], [5.771, 5.887, 11.336], [7.817, 4.798, 7.893], [10.501, 4.163, 11.964], [1.522, 1.25, 6.143], [5.402, 3.393, 7.636], [4.64, 0.647, 6.274], [8.402, 10.092, 10.989], [2.52, 8.545, 5.323], [4.137, 4.633, 9.664], [1.077, 5.396, 6.623], [4.624, 0.423, 9.427], [9.558, 6.74, 7.855], [8.636, 4.002, 6.737], [9.626, 0.865, 9.189], [2.7, 6.624, 12.989], [3.071, 0.876, 6.029], [10.462, 2.067, 8.496], [6.797, 8.226, 11.762], [6.858, 0.165, 12.926], [7.612, 6.799, 9.656], [4.023, 1.306, 12.952], [9.757, 5.473, 11.362], [10.302, 1.434, 11.644], [1.163, 8.049, 11.037], [6.907, 9.834, 11.506], [1.106, 8.886, 6.04], [9.091, 6.58, 15.503], [4.436, 5.568, 5.641], [0.708, 10.421, 5.58], [0.649, 2.923, 9.683], [4.964, 9.688, 5.64], [10.241, 6.297, 6.435], [1.336, 2.779, 5.537], [7.785, 7.484, 15.496], [4.436, 5.019, 11.194], [5.886, 1.55, 15.356], [3.724, 2.308, 11.697], [9.838, 0.2, 10.669], [3.076, 5.712, 11.705], [9.438, 4.953, 9.866], [2.011, 4.146, 6.169], [0.416, 9.477, 10.793], [1.316, 8.785, 7.667], [4.153, 4.334, 8.121], [2.155, 2.665, 11.78], [5.995, 3.208, 6.112], [0.04, 7.7, 5.657], [4.352, 5.691, 7.262], [1.973, 7.981, 12.452], [5.015, 9.688, 14.8], [7.597, 3.036, 6.006], [9.241, 5.176, 5.768], [3.248, 10.062, 9.359], [0.626, 2.806, 11.292], [7.13, 6.739, 11.214], [9.753, 3.099, 7.478], [8.335, 5.962, 12.03], [5.626, 4.54, 5.247], [3.855, 8.33, 7.562], [4.02, 8.399, 5.932], [4.667, 7.1, 5.196], [5.421, 1.825, 5.508], [1.115, 1.322, 7.688], [5.811, 10.257, 10.351], [2.792, 3.655, 7.523], [5.012, 0.698, 7.858], [2.661, 8.774, 8.584], [3.067, 4.83, 5.127], [4.621, 3.626, 11.999], [8.626, 5.834, 8.823], [2.666, 0.744, 15.517], [5.905, 2.865, 18.976], [2.495, 1.825, 22.899], [4.234, 0.107, 17.459], [4.344, 9.226, 18.845], [6.096, 8.042, 19.105], [7.745, 8.223, 22.472], [2.493, 5.636, 21.377], [0.745, 8.224, 22.475], [0.745, 2.972, 22.474], [7.745, 6.75, 21.084], [9.391, 8.118, 18.996], [0.744, 9.474, 20.89], [8.822, 0.97, 15.301], [0.745, 1.501, 21.085], [5.996, 7.078, 22.898], [0.745, 4.224, 20.892], [6.037, 6.513, 17.72], [9.493, 9.517, 22.846], [4.265, 5.411, 17.277], [2.457, 5.393, 19.18], [0.714, 7.709, 17.386], [9.494, 1.825, 22.898], [7.834, 8.838, 14.655], [4.245, 8.222, 22.476], [7.744, 1.5, 21.084], [5.897, 1.412, 17.539], [5.994, 5.636, 21.376], [7.719, 5.288, 17.481], [2.486, 2.81, 19.0], [5.908, 5.309, 19.299], [7.149, 10.298, 16.937], [2.494, 7.076, 22.901], [7.772, 7.83, 17.154], [5.994, 0.387, 21.374], [9.494, 7.076, 22.9], [6.061, 0.145, 19.255], [2.589, 8.145, 18.931], [4.242, 4.222, 20.893], [0.701, 9.201, 18.777], [7.744, 9.473, 20.889], [2.574, 6.793, 17.458], [4.243, 9.472, 20.891], [4.148, 2.565, 17.063], [2.492, 9.518, 22.849], [2.494, 0.387, 21.375], [0.745, 6.751, 21.086], [9.495, 0.388, 21.373], [5.994, 1.827, 22.899], [5.994, 4.268, 22.851], [2.956, 3.302, 14.724], [9.694, 5.358, 19.159], [7.744, 2.972, 22.475], [4.245, 1.5, 21.086], [10.393, 3.607, 14.586], [4.244, 6.749, 21.088], [7.742, 4.223, 20.892], [2.492, 4.267, 22.852], [7.777, 3.823, 18.8], [9.495, 5.637, 21.376], [7.703, 9.312, 18.719], [9.321, 0.183, 19.005], [1.012, 5.239, 16.955], [2.47, 1.263, 17.582], [4.19, 3.984, 18.733], [9.494, 4.266, 22.848], [2.438, 0.098, 19.267], [9.629, 1.464, 17.284], [5.995, 9.518, 22.848], [0.838, 3.994, 18.727], [9.524, 6.621, 17.55], [4.245, 2.972, 22.476], [1.325, 4.279, 15.188], [9.651, 2.846, 18.846], [3.961, 1.712, 14.799], [0.133, 6.812, 11.184], [4.516, 8.003, 15.151], [7.753, 2.356, 17.375], [2.739, 7.722, 15.626], [7.264, 0.164, 14.832], [0.716, 0.092, 17.329], [4.533, 7.894, 17.229], [4.168, 7.04, 13.56], [1.786, 5.73, 14.011], [0.879, 2.651, 16.96], [6.238, 6.884, 15.473]]}, "run_times": ["melt and quench of 2 cells with the learned potential PET-MAD, 64 runs (158 atoms): 1,985 to 5,702 s each on 4 vCPUs (AMD EPYC, Intel Xeon).", "r²SCAN relaxation, 128 runs (158 atoms): 85 to 743 s each on 16 vCPUs (AMD EPYC, Intel Xeon).", "HSE06 single point, 4 runs (158 atoms): 402 to 542 s each on 16 vCPUs (AMD EPYC)."]}